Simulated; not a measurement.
{"formula": "Li2Mg2NiPtIn2", "space_group": "P-4m2", "property": "plasma frequency and Fermi velocity", "method": {"name": "r²SCAN", "program": "The DFT code and BoltzTraP2 26.3.1", "known_error": "In our tests on 28 metals, its plasma frequencies missed the measured ones by 13% in the median and were mostly too high, most of all in the magnets Fe and FeSn, at 1.7 and 2.6 times the measured."}, "notes": ["BoltzTraP2 interpolated the bands from 990 irreducible k-points. The sums over the Fermi surface are at 300 K, without spin–orbit coupling. The plasma frequency is Drude's, unscreened. All electrons are taken to have one mean free path λ, which isn't calculated. Correlations that make electrons heavier are left out."], "values": {"plasma_frequency_eV": 6.67, "rms_fermi_velocity_1e5_m_per_s": 9.0, "resistivity_times_mean_free_path_1e-16_ohm_m2": 10.3, "lowest_plasma_frequency_eV": 6.34, "highest_plasma_frequency_eV": 6.83, "resistivity_times_mean_free_path_along_best_axis_1e-16_ohm_m2": 9.82, "resistivity_times_mean_free_path_along_worst_axis_1e-16_ohm_m2": 11.3}, "structure": {"cell": {"a": 4.5, "c": 6.383}, "sites": [["Li", "1a", 0, 0, 0], ["Li", "1c", 0.5, 0.5, 0.5], ["Mg", "2g", 0, 0.5, 0.2502], ["Ni", "1b", 0.5, 0.5, 0], ["Pt", "1d", 0, 0, 0.5], ["In", "2g", 0, 0.5, 0.7634]], "relaxed_in": "r²SCAN", "starting_structure": "a calculated one from the Open Quantum Materials Database"}, "ground_state": {"method": "r²SCAN", "program": "dft", "energy_above_hull_meV_per_atom": 5, "magnetic_order": "none"}, "notes_on_the_results": {"notes": ["The plasma frequency is 6.83 eV in the ab plane and 6.34 along c, with a root mean square of 6.67. On their own k-mesh, these sums have 0.34 states per eV and atom at the Fermi level.", "The resistivity times λ is 9.82 × 10⁻¹⁶ Ω m² in the ab plane and 11.3 along c, with a harmonic mean of 10.3."]}, "run_times": {"this_property": ["r²SCAN single point with band energies, 2 runs (8 atoms, 360 k-points): 10 s (bands at 63 k-points) and 13 s (bands at 168 k-points) on 4 vCPUs (AMD EPYC).", "r²SCAN single point with band energies, 5 runs (8 atoms, 360 k-points): from 11 s (bands at 366 k-points) to 21 s (bands at 320 k-points) on 16 vCPUs (Intel Xeon), summing to 78 s.", "BoltzTraP2, band interpolation and Boltzmann transport, 4 runs (8 atoms): from 9 s (5 bands, 63 irreducible k-points) to 14 s (6 bands, 990 irreducible k-points) on 4 vCPUs (Intel Xeon), summing to 44 s.", "Together these used 25 vCPU-minutes."]}}